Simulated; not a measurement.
{"formula": "SiC", "crystal": "3C-SiC", "space_group": "F-43m", "property": "how much a point defect lowers the lattice thermal conductivity", "of": {"defect": "Mo on Si's site", "site": "4a (0, 0, 0)", "charge": 2, "unpaired_electrons": 0, "guest's_distance_from_that_site_in_r²SCAN_Å": 0.0, "masses_amu": {"Mo": 96.0, "Si": 28.1}, "1e20_per_cm3_as_percent_of_the_atoms": 0.1}, "series": ["Defects on Si's site in 3C-SiC, at a charge of +2, as scatterers of heat", "Mo on Si's site in 3C-SiC, at each charge, as a scatterer of heat", "Mo on Si's site in different crystals, at a charge of +2, as a scatterer of heat"], "method": {"programs": "VASP 6.6.1 for the forces, phono3py 4.13 for three-phonon scattering and the Boltzmann equation, FourPhonon 1.3 for four-phonon scattering, and our own scripts for the sum over the three lowest branches, isotope scattering (by Tamura's formula), relaxations, force constants and T-matrix", "steps": ["The defect's spin and starting structure were taken from a separate search of ours in VASP, among several structures. By that search's energies in r²SCAN, set against HSE06's band edges, this is its stable charge for Fermi levels from 0 to 0.89 eV above the valence-band top, in a gap of 2.23 eV.", "It was relaxed in r²SCAN in supercells of 64 and 216 sites, and from r²SCAN's structure in HSE06 and in PBEsol in 64, each at that method's own lattice constants, in a uniform background charge. Since one k-point can distort a defect in the small supercell, r²SCAN relaxed it there with 4 symmetric ones, and the force that one alone then leaves was taken out of the other two methods' relaxations. Its distances and stretching constants are given for the large supercell in r²SCAN, and for the small one in the other two.", "In each of those, force constants were calculated for the guest and its first neighbours, and for any far-moved or spin-bearing atoms and their neighbours, by moves of ±0.02 Å, with symmetry used for equivalent atoms. In r²SCAN's small supercell that was done for the nearest 17 atoms, out to about the second neighbours, and every method takes the outer ones' part from there. HSE06 and PBEsol take the change from the small supercell to the large one from r²SCAN. Further out, to about 8 Å, the change in the force constants comes from the defect's strain and the pure crystal's third-order constants.", "Each phonon's rate of scattering is the T-matrix's, which holds to all orders for one defect in an endless crystal (after Mingo and others, 2010). It's averaged over the defect's orientations, multiplied by the concentration, and added to the phonon's other rates. A rate that is given for a frequency is a weighted mean over the phonons within about 12% of it, each scaled to it as the fourth power (or within about 20% and as the square, for the pure crystal's). So near a sharp resonance it can be far from the rate at that very frequency. Mass and bonds interfere, so their separate parts don't add up to the whole. A resonance here is a frequency at which one scattering channel's phase shift rises through an odd multiple of π/2, where that channel scatters as strongly as it can. It may be sharp or very broad, and is counted only if the shift goes on by at least 0.1π before it falls back. The shifts are found with the crystal's spectrum smoothed over about 0.2% of its highest frequency, so a resonance that needs a sharper feature of that spectrum, such as a flat band's edge, isn't counted. In 200 tests on coarser grids of frequencies and wavevectors, 96% gave the same result within 3%. In the others the lowest resonance moved by up to 60%, or was found on only one grid.", "The pure crystal was relaxed in each method, at 0 K and with no thermal expansion. HSE06's was relaxed in r²SCAN with the hybrid's change in the forces and stress added, as found in a supercell of 64 atoms.", "Its harmonic force constants come from moving each atom by ±0.02 Å, in r²SCAN in a supercell of 216 atoms. HSE06's and PBEsol's are those, plus the method's own difference from r²SCAN in 64 atoms. Each supercell has one k-point, away from Γ, and a cutoff of 420 eV. The dipoles' long-range part has VASP's Born charges in PBEsol, and the electronic permittivity in r²SCAN from our DFT code. It's multiplied by 1.02 in HSE06 and 0.92 in PBEsol, as fitted to their distant force constants.", "Its third- and fourth-order constants were fitted to the forces in small, randomly shaken supercells, in r²SCAN and in PBEsol. HSE06 has no fit of its own. It takes r²SCAN's, with the third order multiplied by 1.02, the ratio of the two methods' cubic forces in one shaken supercell.", "The conductivity is the lattice's alone, with three-phonon, four-phonon and natural isotope scattering, and is a mean over directions unless one is named. Relaxation times were summed over a mesh of 29,791 wavevectors, except in the three lowest branches, which our own script summed over 6,000 distinct ones that crowd towards Γ. There the three- and four-phonon rates are interpolated, with the three-phonon ones near Γ calculated on meshes two and four times as fine. For longer waves than were calculated, both are taken to fall as the square of the frequency. What the full solution of the Boltzmann equation adds to the relaxation times' result was taken from a mesh of 9,261 wavevectors, and the tunnelling between branches was added."], "known_error": "This method missed our pass mark against measurements at 300 K. For 11 impurities that give few free carriers, r²SCAN's added thermal resistivity is typically off by a factor of 1.6, either way, where the mark was 1.5. The worst three are off by 2.5 to 3, and the conductivity itself typically by 22%. Of 21 pairs of their samples that differ clearly, 15 are in the right order. A twelfth impurity gave no result. It's much worse for dopants that give free carriers. For five in Si, 3C-SiC and GaN, the measured added resistivity is typically four times r²SCAN's, and can be far more, probably because the carriers' own scattering is left out. So these values aren't those of a crystal with that many free carriers. The change in the force constants is cut off beyond the nearest atoms, in every method alike. Against r²SCAN's own forces for a frozen sound wave, on ten dopants, that put the bonds' part of the scattering off by about 10% in the middle of the acoustic band, and by a typical factor of 1.5 (2.7 at worst) at the lowest frequencies tested, either way. Against published calculations of 12 defects, r²SCAN's added resistivity is within 40% for nine. For three shallow dopants it's about two to four times smaller than theirs, which we haven't explained."}, "results": {"r²SCAN": {"mean_conductivity_at_300_K_without_free_carriers_W_per_m_K": {"pure": 477, "1e17 per cm³": 474, "1e18 per cm³": 453, "1e19 per cm³": 355, "1e20 per cm³": 180, "1e21 per cm³": 56.5}, "defects_per_cm3_that_lower_it_by": {"a tenth": 2.3e+18, "half": 4.7e+19}, "with_1e20_defects_per_cm3": {"fall_at_300_K_percent": 62, "added_thermal_resistivity_at_300_K_m_K_per_kW": 3.5, "conductivity_at_300_K_with_part_of_the_scattering_W_per_m_K": {"the change of mass alone": 207, "the change of the bonds alone": 303}, "other_conductivities_W_per_m_K": {"at 200 K": {"pure": 921, "with_defects": 250}, "at 400 K": {"pure": 317, "with_defects": 144}, "at 600 K": {"pure": 190, "with_defects": 105}, "with boundaries that limit free paths to 20 nm, at 300 K": {"pure": 37.9, "with_defects": 28.4}, "with boundaries that limit free paths to 100 nm, at 300 K": {"pure": 115, "with_defects": 57.9}, "with boundaries that limit free paths to 1000 nm, at 300 K": {"pure": 282, "with_defects": 92.6}}, "below_which_half_of_the_heat_is_carried_by_relaxation_times_at_300_K": {"frequency_THz": {"pure": 5.7}, "free_path_nm": {"pure": 470}}, "mean_scattering_rates_of_phonons_at_300_K_per_ns": {"2 THz": {"by_the_defects": 0.68, "by_their_mass_alone": 0.47, "by_their_bonds_alone": 0.18, "in_the_pure_crystal": 1.9}, "3 THz": {"by_the_defects": 4.9, "by_their_mass_alone": 3.3, "by_their_bonds_alone": 0.93, "in_the_pure_crystal": 9.2}, "4 THz": {"by_the_defects": 31, "by_their_mass_alone": 19, "by_their_bonds_alone": 2.9, "in_the_pure_crystal": 8.1}, "6 THz": {"by_the_defects": 350, "by_their_mass_alone": 320, "by_their_bonds_alone": 13, "in_the_pure_crystal": 25}, "8 THz": {"by_the_defects": 110, "by_their_mass_alone": 97, "by_their_bonds_alone": 47, "in_the_pure_crystal": 28}, "12 THz": {"by_the_defects": 94, "by_their_mass_alone": 56, "by_their_bonds_alone": 54, "in_the_pure_crystal": 100}}}, "lowest_resonance": {"frequency_THz": 5.7}, "the_guest's_neighbours": [{"to": "4 C", "distance_Å": 1.95, "stretching_constant_eV_per_Å2": 16.4}], "Si's_neighbours_in_the_pure_crystal": [{"to": "4 C", "distance_Å": 1.89, "stretching_constant_eV_per_Å2": 10.0}], "principal_stiffnesses_against_moving_that_atom_alone_eV_per_Å2": {"Mo": [33.8, 33.8, 33.8], "Si in the pure crystal": [26.3, 26.3, 26.3]}}, "HSE06": {"mean_conductivity_at_300_K_without_free_carriers_W_per_m_K": {"pure": 517, "1e17 per cm³": 514, "1e18 per cm³": 488, "1e19 per cm³": 377, "1e20 per cm³": 186, "1e21 per cm³": 57.7}, "defects_per_cm3_that_lower_it_by": {"a tenth": 2.1e+18, "half": 4.2e+19}, "with_1e20_defects_per_cm3": {"fall_at_300_K_percent": 64, "added_thermal_resistivity_at_300_K_m_K_per_kW": 3.4, "conductivity_at_300_K_with_part_of_the_scattering_W_per_m_K": {"the change of mass alone": 216, "the change of the bonds alone": 320}, "other_conductivities_W_per_m_K": {"at 200 K": {"pure": 986, "with_defects": 256}, "at 400 K": {"pure": 344, "with_defects": 150}, "at 600 K": {"pure": 207, "with_defects": 110}, "with boundaries that limit free paths to 20 nm, at 300 K": {"pure": 39.1, "with_defects": 29.2}, "with boundaries that limit free paths to 100 nm, at 300 K": {"pure": 121, "with_defects": 60.2}, "with boundaries that limit free paths to 1000 nm, at 300 K": {"pure": 305, "with_defects": 96.7}}, "below_which_half_of_the_heat_is_carried_by_relaxation_times_at_300_K": {"frequency_THz": {"pure": 5.8}, "free_path_nm": {"pure": 510}}, "mean_scattering_rates_of_phonons_at_300_K_per_ns": {"2 THz": {"by_the_defects": 0.69, "by_their_mass_alone": 0.47, "by_their_bonds_alone": 0.19, "in_the_pure_crystal": 1.9}, "3 THz": {"by_the_defects": 4.9, "by_their_mass_alone": 3.3, "by_their_bonds_alone": 0.97, "in_the_pure_crystal": 8.5}, "4 THz": {"by_the_defects": 31, "by_their_mass_alone": 19, "by_their_bonds_alone": 3.0, "in_the_pure_crystal": 7.4}, "6 THz": {"by_the_defects": 350, "by_their_mass_alone": 320, "by_their_bonds_alone": 13, "in_the_pure_crystal": 22}, "8 THz": {"by_the_defects": 110, "by_their_mass_alone": 96, "by_their_bonds_alone": 48, "in_the_pure_crystal": 28}, "12 THz": {"by_the_defects": 93, "by_their_mass_alone": 56, "by_their_bonds_alone": 53, "in_the_pure_crystal": 91}}}, "lowest_resonance": {"frequency_THz": 5.7}, "the_guest's_neighbours": [{"to": "4 C", "distance_Å": 1.94, "stretching_constant_eV_per_Å2": 16.9}], "Si's_neighbours_in_the_pure_crystal": [{"to": "4 C", "distance_Å": 1.88, "stretching_constant_eV_per_Å2": 10.5}], "principal_stiffnesses_against_moving_that_atom_alone_eV_per_Å2": {"Mo": [34.9, 34.9, 34.9], "Si in the pure crystal": [27.0, 27.0, 27.0]}}, "PBEsol": {"mean_conductivity_at_300_K_without_free_carriers_W_per_m_K": {"pure": 463, "1e17 per cm³": 460, "1e18 per cm³": 436, "1e19 per cm³": 337, "1e20 per cm³": 166, "1e21 per cm³": 52.2}, "defects_per_cm3_that_lower_it_by": {"a tenth": 2e+18, "half": 4.2e+19}, "with_1e20_defects_per_cm3": {"fall_at_300_K_percent": 64, "added_thermal_resistivity_at_300_K_m_K_per_kW": 3.8, "conductivity_at_300_K_with_part_of_the_scattering_W_per_m_K": {"the change of mass alone": 196, "the change of the bonds alone": 279}, "other_conductivities_W_per_m_K": {"at 200 K": {"pure": 892, "with_defects": 232}, "at 400 K": {"pure": 306, "with_defects": 133}, "at 600 K": {"pure": 182, "with_defects": 96.9}, "with boundaries that limit free paths to 20 nm, at 300 K": {"pure": 37.5, "with_defects": 27.8}, "with boundaries that limit free paths to 100 nm, at 300 K": {"pure": 113, "with_defects": 56.3}, "with boundaries that limit free paths to 1000 nm, at 300 K": {"pure": 279, "with_defects": 89.3}}, "below_which_half_of_the_heat_is_carried_by_relaxation_times_at_300_K": {"frequency_THz": {"pure": 5.5}, "free_path_nm": {"pure": 510}}, "mean_scattering_rates_of_phonons_at_300_K_per_ns": {"2 THz": {"by_the_defects": 0.83, "by_their_mass_alone": 0.55, "by_their_bonds_alone": 0.24, "in_the_pure_crystal": 2.6}, "3 THz": {"by_the_defects": 6.3, "by_their_mass_alone": 4.1, "by_their_bonds_alone": 1.2, "in_the_pure_crystal": 8.7}, "4 THz": {"by_the_defects": 46, "by_their_mass_alone": 25, "by_their_bonds_alone": 3.9, "in_the_pure_crystal": 7.2}, "6 THz": {"by_the_defects": 260, "by_their_mass_alone": 290, "by_their_bonds_alone": 18, "in_the_pure_crystal": 25}, "8 THz": {"by_the_defects": 110, "by_their_mass_alone": 82, "by_their_bonds_alone": 60, "in_the_pure_crystal": 32}, "12 THz": {"by_the_defects": 100, "by_their_mass_alone": 58, "by_their_bonds_alone": 59, "in_the_pure_crystal": 100}}}, "lowest_resonance": {"frequency_THz": 5.4}, "the_guest's_neighbours": [{"to": "4 C", "distance_Å": 1.95, "stretching_constant_eV_per_Å2": 16.5}], "Si's_neighbours_in_the_pure_crystal": [{"to": "4 C", "distance_Å": 1.89, "stretching_constant_eV_per_Å2": 10.1}], "principal_stiffnesses_against_moving_that_atom_alone_eV_per_Å2": {"Mo": [32.8, 32.8, 32.8], "Si in the pure crystal": [25.2, 25.2, 25.2]}}}, "agreement": "At 300 K, 1e20 of these defects per cm³ lower the mean conductivity by 62% in r²SCAN, 64% in HSE06 and 64% in PBEsol. So the methods agree closely on the added resistivity, whose largest value is 1.12 times the smallest. Beside that of the Si that it replaces, the guest's mean stiffness is 28% higher in r²SCAN, 29% higher in HSE06 and 30% higher in PBEsol. In every method the change of mass alone scatters more than that of the bonds. The lowest resonance is at 5.7 THz in r²SCAN, 5.7 THz in HSE06 and 5.4 THz in PBEsol.", "structure": {"host": {"cell_in_Å": {"r²SCAN": {"a": 4.354}, "HSE06": {"a": 4.344}, "PBEsol": {"a": 4.358}}, "sites_in_r²SCAN": [["Si", "4a", 0.0, 0.0, 0.0], ["C", "4c", 0.25, 0.25, 0.25]], "starting_structure": "a measured one from the Crystallography Open Database"}, "the_guest's_place_in_r²SCAN_as_fractions_of_the_cell": [0.001, 0.001, 0.999], "nearby_atoms_in_r²SCAN_in_Å_from_the_guest_with_x_along_a_and_y_in_the_plane_of_a_and_b": [["Mo", 0.0, 0.0, 0.0], ["C", 1.13, 1.13, 1.14], ["C", -1.13, -1.13, 1.13], ["C", -1.14, 1.13, -1.13], ["C", 1.13, -1.14, -1.13], ["Si", 2.21, 2.21, -0.03], ["Si", 0.03, 2.21, -2.21], ["Si", 2.21, 0.03, -2.21], ["Si", -2.22, -2.22, -0.03], ["Si", -2.22, -0.03, -2.21], ["Si", 2.21, -0.03, 2.22], ["Si", 0.03, -2.22, 2.22], ["Si", 2.21, -2.22, 0.03], ["Si", -0.03, -2.22, -2.21], ["Si", -2.22, 2.21, 0.03], ["Si", -2.22, 0.03, 2.22], ["Si", -0.03, 2.21, 2.22]]}, "notes": {"on all the methods": ["These values are for this defect alone, spread at random, with no clusters or precipitates. The higher concentrations may be far more than the crystal can dissolve.", "A charged defect comes with free carriers or with other defects that balance its charge, and their own scattering is left out, as is any heat that carriers conduct. For a shallow dopant, the free carriers can scatter more than the dopant does.", "The charge's pull on the ions is included only within the supercell. In 16 tests in r²SCAN, carrying it on to 11 Å by Coulomb's law typically raised the added resistivity by about 10% (from −4 to +21%), so it's probably a little low here, unless other charges screen that pull. The rates at the lowest frequencies typically rose by half, and at most nearly threefold, while some others fell. In 56 more tests it moved the lowest resonance by over 10% in about a tenth, and at most by a factor of two.", "Spin–orbit coupling is left out.", "In r²SCAN, the added resistivity at 1e20 per cm³ changes by 6.1% without the finest mesh of wavevectors, by relaxation times, and by 5.3% if the second neighbours' own force constants come from the strain alone.", "In the small supercell, one k-point leaves a force of up to 0.29 eV/Å in r²SCAN on the structure that was relaxed with several. So the defect feels its periodic images strongly there, and the other methods' differences from r²SCAN are less sure.", "The pure crystal's own force constants and scattering rates were calculated once beforehand, in 93 core-hours, which the runs below leave out.", "VASP prints its BRMIX warning once in a charged cell's first, rough run, since that starts from neutral atoms' density. That one is harmless."]}, "run_times": ["r²SCAN relaxation in VASP, 2 runs (64 to 216 atoms): 676 to 787 s each on 32 vCPUs (AMD EPYC).", "r²SCAN relaxation in VASP (64 atoms): 35 s on 16 vCPUs (Intel Xeon).", "r²SCAN force constants in VASP (64 atoms): 511 s on 16 vCPUs (AMD EPYC).", "the change in the force constants, and the supercell's stability, 4 runs: 1 to 3 s each on 4 vCPUs (AMD EPYC).", "r²SCAN force constants in VASP, 2 runs (216 atoms): 820 to 1,372 s each on 32 vCPUs (AMD EPYC).", "the T-matrix, and the Boltzmann equation in phono3py, 3 runs: 290 to 303 s each on 16 vCPUs (Intel Xeon).", "the scattering's phase shifts, for any resonances, 3 runs: 78 to 91 s each on 16 vCPUs (AMD EPYC).", "HSE06 relaxation in VASP (64 atoms): 217 s on 16 vCPUs (AMD EPYC).", "HSE06 force constants in VASP (64 atoms): 643 s on 16 vCPUs (AMD EPYC).", "PBEsol relaxation in VASP (64 atoms): 51 s on 16 vCPUs (AMD EPYC).", "PBEsol force constants in VASP (64 atoms): 225 s on 16 vCPUs (AMD EPYC)."]}